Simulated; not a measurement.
{"formula": "Co2MnSb", "space_group": "Fm-3m", "property": "Raman spectrum", "method": {"name": "harmonic modes at Γ, from force constants by displacements in r²SCAN", "program": "The DFT code, with our own scripts for the modes and their symmetries", "known_error": "In our tests on 8 metals, half of 23 measured Raman lines were met within 2.1%, but three were 13 to 15% off."}, "notes": ["The lines' areas aren't calculated.", "Scattering by magnons is left out.", "The k-points can move a metal's low modes far: in our tests a denser mesh raised one by half in one metal, and made a large imaginary one real in another.", "The values leave out spin–orbit coupling.", "The remaining notes are on the crystal's structure and ground state.", "r²SCAN can give a metal moments that are too large, or that the real one lacks, and can choose the wrong order."], "caution": "Some of these results are doubtful; see the notes after them.", "structure": {"cell": {"a": 5.973}, "sites": [["Co", "8c", 0.25, 0.25, 0.25], ["Mn", "4a", 0, 0, 0], ["Sb", "4b", 0.5, 0.5, 0.5]], "relaxed_in": "r²SCAN", "starting_structure": "a calculated one from the Materials Project"}, "values": {"lines_allowed_by_symmetry": 1, "strongest_line_cm-1": 226, "strongest_line_percent_of_area": null, "strongest_line_efficiency_1e-9_per_cm_per_sr": null, "total_efficiency_1e-9_per_cm_per_sr": null, "lines": [{"frequency_cm-1": 226, "symmetry": "T2g", "kinetic_energy_and_motion": "Co 100%"}], "optical_modes_by_where_symmetry_allows_them": {"Raman": "T2g", "infrared": "2T1u"}}, "ground_state": {"method": "r²SCAN", "program": "dft", "energy_above_hull_meV_per_atom": 0, "magnetic_order": "ferromagnetic"}, "notes_on_the_results": {"notes": ["In r²SCAN the crystal has no gap, so any laser would be in resonance.", "A separate calculation of its harmonic spectrum, by frozen waves, found no imaginary mode at its own wavevectors."]}, "run_times": {"this_property": ["r²SCAN finite-difference Γ-point phonons with their ground state (4 atoms, 16×16×16 k-mesh, spin-polarised): 1.9 min on 16 vCPUs (AMD EPYC)."]}}